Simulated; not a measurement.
{"formula": "K8At5Br3", "space_group": "R-3m", "property": "self-trapping of a carrier as a small polaron", "of": {"carrier": "electron"}, "method": {"name": "r²SCAN+rVV10 supercell at one k-point, searched from several distortions in PBEsol, with the carrier's self-interaction avoided by taking its energy from an orbital of the distorted, neutral cell and its forces from a run with a twentieth of it", "program": "VASP 6.6.1, with our DFT code for the permittivities", "known_error": "In 34 cases in oxides and halides, of which only three were free holes, it agreed with measurement on whether a carrier traps itself."}, "notes": ["A starting distortion around a single atom was calculated for K, and for no other element.", "Only a few of the crystal's bonds and sites were distorted, so a trap elsewhere isn't ruled out.", "The values leave out spin–orbit coupling.", "The remaining notes are on the crystal's structure and ground state.", "Nearly all the compounds of At from which the hull is built are copies of like elements' compounds, so a missing competing phase is likelier than usual.", "Spin–orbit coupling, left out unless a result names it, is strong in At. In our r²SCAN tests it raised four astatides' formation energies by 0.2 eV per At atom, lowered KAtF₄'s by as much, and narrowed the astatides' gaps by up to 0.9 eV.", "The gap in r²SCAN+rVV10 is typically 20 to 30% too narrow, by our tests.", "With spin–orbit coupling a gap in r²SCAN+rVV10 is usually too narrow, so it needn't be nearer the real one than the gap without."], "values": {"trapping_energy_eV": 0.0}, "structure": {"cell": {"a": 9.811, "c": 24.129}, "sites": [["K", "6c", 0, 0, 0.2579], ["K", "18h", 0.1609, 0.8391, 0.5891], ["At", "3a", 0, 0, 0], ["At", "3b", 0, 0, 0.5], ["At", "9d", 0.5, 0, 0.5], ["Br", "9e", 0.5, 0, 0]], "relaxed_in": "r²SCAN+rVV10", "starting_structure": "a guess, made by putting other elements into another crystal's structure, with its cell estimated from like compounds, by learned potentials and a fit to DFT's volumes"}, "ground_state": {"method": "r²SCAN+rVV10", "program": "our DFT code", "energy_above_hull_meV_per_atom": 15, "magnetic_order": "none"}, "notes_on_the_results": {"notes": ["The supercell has 48 atoms, and its images lie 9.8 Å apart. In that cell, at one mean-value k-point, away from Γ, VASP relaxed two starting distortions with PBEsol, in which none bound the electron, and then the likeliest of them with r²SCAN+rVV10. In r²SCAN+rVV10, at that k-point, the undistorted cell's lowest empty orbital is 61% on K, 25% on At and 13% on Br, counting only what lies within spheres about the atoms, which would miss much of it if it is s-like.", "No self-trapped electron was found. From the likeliest starting structure it spread too far to count as localised in both functionals, even when the forces that it exerts on the atoms were artificially increased. So the trapping energy is given as 0. A large polaron, wider than the cell, isn't ruled out."]}, "run_times": {"this_property": ["Our DFT code, r²SCAN single point, 2 runs (16 atoms): 23 s (16 k-points) and 52 s (4×4×4 k-mesh) on 4 vCPUs (Intel Xeon).", "Our DFT code, r²SCAN single point with band energies (16 atoms, 16 k-points, bands at 26 k-points): 18 s on 16 vCPUs (Intel Xeon).", "Our DFT code, r²SCAN single point with band energies (16 atoms, 16 k-points, bands at 3 k-points): 22 s on 4 vCPUs (Intel Xeon).", "Our DFT code, r²SCAN DFPT Γ-point phonons, permittivity and Born charges with their ground state (16 atoms, 16 k-points, 144-point k-mesh for the field's response in a reduced basis): 12 min on 16 vCPUs (Intel Xeon)."]}}